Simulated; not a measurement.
{"formula": "Ra2B5O9I", "space_group": "Pnn2", "property": "point defect", "of": {"defect": "La on Ra's site", "site": ["Ra", "4c", 0.2235, 0.5451, 0.1549]}, "method": {"name": "r²SCAN supercell at one k-point, searched from several starting structures in PBEsol, corrected for its size, and set against HSE06's band edges", "program": "VASP 6.6.1, with our DFT code for the band edges and the permittivity, and pydefect 0.10.1 for the correction", "known_error": "Twenty donors' levels were 0.15 eV from measured ones on average, but the seven deeper than 0.1 eV were 0.4 off and the worst 1.4; formation energies were 0.5 eV off for Schottky and Frenkel pairs, nearly all in halides, and a like calculation of neutral oxygen vacancies was 0.8 eV off."}, "notes": ["The band edges are HSE06's, by our DFT code, 5.3 eV apart. Aligned by the mean electrostatic potential, HSE06's valence-band top lies 0.50 eV below r²SCAN's, and its conduction-band bottom 0.17 eV above r²SCAN's, whose gap is 4.68 eV with the supercell's settings. These values leave out spin–orbit coupling, which narrows the ground state's gap by 0.15 eV. Unless it is said below, a deep level stays put while those edges move, so its depth changes by that edge's shift.", "Only the nearest neighbours are listed, so longer bonds may be left out.", "The remaining notes are on the crystal's structure and ground state.", "Nearly all the compounds of Ra from which the hull is built are copies of like elements' compounds, so a missing competing phase is likelier than usual.", "The gap in r²SCAN is typically 20 to 30% too narrow, by our tests.", "With spin–orbit coupling a gap in r²SCAN is usually too narrow, so it needn't be nearer the real one than the gap without."], "caution": "Some of these results are doubtful; see the notes after them.", "values": {"stable_charges": null, "transition_levels": null, "formation_energy_with_fermi_level_at_valence_band_top_eV": null, "formation_energy_with_fermi_level_in_mid_gap_eV": null}, "structure": {"cell": {"a": 12.027, "b": 11.881, "c": 6.745}, "sites": [["Ra", "4c", 0.0218, 0.2125, 0], ["Ra", "4c", 0.2235, 0.5451, 0.1549], ["B", "4c", 0.0477, 0.7324, 0.4697], ["B", "4c", 0.1763, 0.2963, 0.5], ["B", "4c", 0.216, 0.7156, 0.6782], ["B", "4c", 0.232, 0.8121, 0.3431], ["B", "4c", 0.2571, 0.9851, 0.1334], ["O", "4c", 0.062, 0.2763, 0.418], ["O", "4c", 0.0923, 0.7193, 0.654], ["O", "4c", 0.1212, 0.7542, 0.3134], ["O", "4c", 0.1851, 0.2625, 0.7092], ["O", "4c", 0.1997, 0.4193, 0.4837], ["O", "4c", 0.2168, 0.9342, 0.3009], ["O", "4c", 0.2417, 0.7301, 0.8853], ["O", "4c", 0.2432, 0.0989, 0.0977], ["O", "4c", 0.2326, 0.3, 0.0496], ["I", "2a", 0, 0, 0.6393], ["I", "2b", 0, 0.5, -0.1325]], "relaxed_in": "r²SCAN", "starting_structure": "a guess, made by putting other elements into a known structure and scaling its cell"}, "ground_state": {"method": "r²SCAN", "program": "our DFT code", "energy_above_hull_meV_per_atom": 8, "magnetic_order": "none"}, "notes_on_the_results": {"notes": ["Charges from +1 to −3 were calculated, in a supercell of 136 atoms whose images lie 13.5 Å apart. There, at one mean-value k-point, away from Γ, VASP relaxed 23 defect structures with PBEsol, and then, with r²SCAN, the best at each charge that the defect held. A relaxation stops, often at its first step in the second functional, once it is predicted to gain under 4 meV more in the first or 8 meV in the second, and that gain is counted. One that runs out of steps may have up to 50 meV left. The size correction (after Kumagai and Oba) uses a static permittivity of 6.8 to 7.4 by axis. Of two sites it is on the one that is lowest at a charge of +1, by 0.29 eV in PBEsol. Its other charges were started only there, and on another site its levels may differ.", "The defect's levels aren't settled, since at a charge of −2 a run didn't finish or didn't settle.", "The study goes on without counting those runs of the defect, so none of the numbers below is settled. As the Fermi level rises through the gap, the defect's charge goes from +1 to 0. (+1/0) lies 3.23 eV above the valence-band top and 2.12 eV below the conduction-band bottom: its electron traps itself on a single La (one with 2 I and 7 O neighbours). That comes from the closed shell's own orbital, counted from the band edge, which avoids the self-interaction that spreads such a carrier. This level moves with that edge, so HSE06's shift is no part of its depth. A missing state could only deepen the donor level.", "At a charge of +1, it has 7 O at 2.58 to 3.07 Å and 2 I at 3.16 Å, where Ra had 7 O at 2.69 to 3.08 Å and 2 I at 3.36 Å. At a charge of 0 the defect has the trapped electron. 99% of its orbital is on one La. The La's 7 bonds to O, of 2.58 to 3.07 Å, change by between −0.04 and +0.17 Å, and its 2 bonds to I, of 3.16 Å, lengthen by 0.13 Å.", "Formation energy, not settled: 0.33 eV with the Fermi level in mid-gap (−2.35 eV at the valence-band top and 0.88 eV at the conduction-band bottom), under the conditions of growth that favour the defect most, with chemical potentials, counted from the elements at 0 K, of −3.61 eV for La and −2.39 eV for Ra, in equilibrium with solid Ra₂B₁₀O₁₇ (structure by analogy), solid RaB₂O₄ (structure by analogy), solid B₆O from the Materials Project and solid LaBO₃ from the Materials Project. Where the energy is below zero, the defect would form until it had moved the Fermi level. These energies put the crystal 8 meV per atom above its competing phases of other formulas, which is within the functional's error, so it is taken as level with them, which narrows the chemical potentials' range or fixes them.", "At a charge of 0 the defect can capture a hole from the valence-band top, which frees 3.23 eV. Its luminescence isn't settled, since its levels aren't, so these numbers are only for information. The atoms then move, by 4.5 amu^½ Å in mass-weighted distance, and give 0.83 eV to phonons, so the emission peaks at 2.40 eV. Of that relaxation, 0.30 eV is the correction for the cell's size, mostly for the ions' polarisation beyond it. The motion and its forces are only those within the cell. By the forces that set off that motion, the phonons' mean energy is 67 meV, and so the Huang–Rhys factor is 12. That makes the band 0.56 eV wide at half its height in the cold, and 0.60 eV at 300 K. The two states' parabolas cross 1.7 eV up, which is the classical barrier to capture without light. Any error in HSE06's gap passes into these energies.", "At a charge of −2 at least one starting structure didn't settle, or rearranged the whole cell, and is left out. Where La has a partly filled d or f shell, its levels are less sure, since r²SCAN misplaces such a shell.", "The remaining notes are on the crystal's structure and ground state.", "The crystal's relaxation moved far from the starting structure.", "The ground state's band edges weren't searched for again with spin–orbit coupling, so its gap with that may be too wide."]}, "run_times": {"this_property": ["Our DFT code, r²SCAN single point (68 atoms, 12 k-points): 42 s on 16 vCPUs (Intel Xeon).", "Our DFT code, HSE06 single point with band energies (68 atoms, 4 k-points, bands at 1 k-point): 6.4 min on 32 vCPUs (Intel Xeon).", "Our DFT code, r²SCAN single point with band energies (68 atoms, 45 k-points, bands at 4 k-points): 2.2 min on 16 vCPUs (Intel Xeon).", "Our DFT code, r²SCAN DFPT Γ-point phonons, permittivity and Born charges with their ground state (68 atoms, 12 k-points, 96-point k-mesh for the field's response in a reduced basis): 90 min on 32 vCPUs (Intel Xeon).", "pydefect, finite-size charge corrections, 34 runs: 2 to 5 s each on 4 vCPUs, summing to 90 s.", "Its runs, timed or not, include those on the perfect crystal, and any on an element, but not those behind its hull of competing phases."]}}